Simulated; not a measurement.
{"formula": "NiGa2O4", "space_group": "Imma", "property": "magnetic ordering temperature, exchange couplings and magnons", "method": {"name": "r²SCAN+U (U = 2.4 eV on Ni) fit to collinear orders' energies, with a classical Monte Carlo", "program": "The DFT code and UppASD 6.0.2", "known_error": "On oxides and fluorides with a U it was mostly too low, and came within a quarter of the measured ordering temperature for 7 of 9 in our first test but only 1 of 11 in a second, where it gave 0.1 to 2 times the measured one, and it was far too high for a ferromagnetic iodide."}, "notes": ["These values belong to the calculated collinear order, which may well not be the real one, and another order would have others.", "The couplings are from the energies of collinear orders, with the relaxed crystal held. 15 runs were made, in cells of up to 28 atoms. The k-meshes have 32 to 64 points.", "The model leaves out anisotropy, which can hold a collinear order against a small gain.", "The Curie–Weiss temperature is much rougher than an ordering temperature, and can have the wrong sign where couplings compete.", "A coupling's neighbours are the number of such pairs that an atom of its first site has, on average.", "With the same couplings, quantum spins S would have mean-field and Curie–Weiss temperatures (S + 1)/S times as large as these classical ones.", "With a U the couplings and magnons may still be too strong. Classical spins order too low, which can hide that in the temperature.", "The remaining notes are on the crystal's structure and ground state.", "In our tests on oxides of divalent Mn or Ni, the gap in r²SCAN with a U was mostly too narrow, by up to 1.8 eV.", "r²SCAN+U can choose the wrong magnetic order, or give one to a crystal that really has none."], "caution": "Some of these results are doubtful; see the notes after them.", "structure": {"cell": {"a": 5.79, "b": 5.909, "c": 8.256}, "sites": [["Ni", "4c", 0.25, 0.25, 0.25], ["Ga", "4a", 0, 0, 0], ["Ga", "4e", 0, 0.25, 0.6328], ["O", "8h", 0, 0.0066, 0.237], ["O", "8i", 0.2351, 0.25, 0.0005]], "relaxed_in": "r²SCAN+U (U = 2.4 eV on Ni)", "starting_structure": "a calculated one from the Materials Project"}, "values": {"neel_temperature_K": 19, "mean_field_temperature_K": 33, "curie_weiss_temperature_K": -16, "model_keeps_the_order": false, "magnon_bandwidth_meV": null, "mean_spins_with_what_they_induce_μB": {"Ni": 2.0}, "chief_couplings": [{"pair": "Ni–Ni", "distance_Å": 2.9, "neighbours": 2, "spins": "parallel", "J_meV": 2.67}, {"pair": "Ni–Ni", "distance_Å": 5.08, "neighbours": 4, "spins": "opposed", "J_meV": 0.12}, {"pair": "Ni–Ni", "distance_Å": 5.79, "neighbours": 2, "spins": "parallel", "J_meV": -0.69}, {"pair": "Ni–Ni", "distance_Å": 5.84, "neighbours": 4, "spins": "opposed", "J_meV": -1.02}, {"pair": "Ni–Ni", "distance_Å": 5.84, "neighbours": 4, "spins": "opposed", "J_meV": -0.66}, {"pair": "Ni–Ni", "distance_Å": 5.91, "neighbours": 2, "spins": "parallel", "J_meV": -0.92}, {"pair": "Ni–Ni", "distance_Å": 6.58, "neighbours": 4, "spins": "parallel", "J_meV": 0.01}]}, "ground_state": {"method": "r²SCAN+U", "program": "dft", "energy_above_hull_meV_per_atom": 6, "magnetic_order": "antiferromagnetic"}, "notes_on_the_results": {"notes": ["They are fitted to E = −Σ J e·e over pairs of unit vectors, so a positive J favours parallel spins. There are 7 couplings, out to 6.6 Å, which take in those of longer bonds. The fit misses the energies by 0.01 meV per spin, where those energies span 12 meV per spin.", "All of one atom's couplings add up to: Ni +8.37 meV. In such a sum each counts as positive where it favours this order. In the model, parallel spins lie 6.2 meV per spin above this order, with the structure held.", "Cooled in UppASD, the model ends in a spiral or canted state, 0.03 meV per spin below this order. That gain is 0.8% of the cooled state's energy. In that state the Ni–Ni pairs at 5.84 Å that are opposed in this order have a mean cosine of −0.87, and the Ni–Ni pairs at 5.91 Å that are parallel in this order have a mean cosine of +0.50.", "In a classical Monte Carlo (UppASD) the cooled state orders at 19 K, against 33 K in mean field. That state isn't the collinear order that was calculated, but is nearly level with it and has no net moment either, so its temperatures are taken for the crystal's. Couplings that oppose this order cancel 31% of those that favour it. The Monte Carlo's figure is sensitive to errors in that share.", "The remaining notes are on the crystal's structure and ground state.", "The crystal lies 6 meV per atom above another structure of this formula, one from OQMD in space group P4_122."]}, "run_times": {"this_property": ["r²SCAN+U single point, 14 runs (spin-polarised): from 21 s (14 atoms, 4×4×4 k-mesh) to 3.0 min (28 atoms, 32 k-points) on 4 vCPUs (Intel Xeon), summing to 21 min.", "r²SCAN+U single point (28 atoms, 32 k-points, spin-polarised): 60 s on 16 vCPUs (Intel Xeon).", "UppASD, classical Heisenberg Monte Carlo temperature scan with the model's ground state (4 spins and 44 couplings per cell, supercells of some thousands of spins): 24 s on 16 vCPUs (AMD EPYC).", "Together these used 1.8 vCPU-hours."]}}